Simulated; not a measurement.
{"series": "The ions of NbClₙ, in the gas", "what_changes": "the number of Cl ligands, n", "about": "These values are gathered from the members' own records, and the series may have further members that aren't given here. A pair of members is compared in the methods that have both. The methods disagree on it if two put it in opposite orders, each by more than any stated margin, and it's otherwise too close to tell if one is within that margin. Signs are counted likewise. A percentage is null where the mean size is within the margin. Agreement between methods doesn't show that they're right.", "quantities": [{"quantity": "the vertical ionisation energy, in eV", "methods_and_checks": ["Single points in PySCF, in a triple-zeta basis with diffuse functions (quadruple zeta for CCSD(T)), on ωB97X-D3(BJ) structures, with a shared spin–orbit shift and, unless the value is vertical, zero-point energy. A member may never have been made. The check that follows covers only the members that are marked as within it. On 24 measured vertical ionisation energies of transition metals' compounds (d⁰ and d¹⁰ halides and oxides, metallocenes and two carbonyls), ωB97M-V is off by a mean of 0.22 eV (2.3%), which passes the limit of 5% that was set beforehand, as do its trends."], "members": [{"member": "NbCl", "ωB97M-V": 7.27, "PBE0-D3(BJ)": 7.38, "r²SCAN-D4": 7.38, "B2GP-PLYP-D3(BJ)": 7.21, "CCSD(T)": 7.39}, {"member": "NbCl2", "ωB97M-V": 8.22, "PBE0-D3(BJ)": 8.33, "r²SCAN-D4": 8.46, "B2GP-PLYP-D3(BJ)": 8.3, "CCSD(T)": 8.41}, {"member": "NbCl3", "ωB97M-V": 8.34, "PBE0-D3(BJ)": 8.25, "r²SCAN-D4": 8.05, "B2GP-PLYP-D3(BJ)": 8.11, "CCSD(T)": 8.18}, {"member": "NbCl4", "ωB97M-V": 8.18, "PBE0-D3(BJ)": 8.03, "r²SCAN-D4": 7.75, "B2GP-PLYP-D3(BJ)": 7.8, "CCSD(T)": 7.93}, {"member": "NbCl5", "ωB97M-V": 11.31, "PBE0-D3(BJ)": 10.88, "r²SCAN-D4": 10.58, "B2GP-PLYP-D3(BJ)": 11.2, "CCSD(T)": 11.23}], "agreement": {"margin": 0.05, "all methods": {"on_each_member's_sign": {"agree": 5, "disagree": 0}, "on_each_pair's_order": {"agree": 8, "disagree": 1, "too_close_to_tell": 1}}, "PBE0-D3(BJ) against ωB97M-V": {"on_each_member's_sign": {"agree": 5, "disagree": 0}, "on_each_pair's_order": {"agree": 8, "disagree": 1, "too_close_to_tell": 1}, "mean_difference": -0.09, "mean_absolute_difference_as_percent_of_the_mean_size": 2.1, "mean_absolute_difference_in_changes_between_members_as_percent_of_their_mean_size": 16.3}, "r²SCAN-D4 against ωB97M-V": {"on_each_member's_sign": {"agree": 5, "disagree": 0}, "on_each_pair's_order": {"agree": 8, "disagree": 1, "too_close_to_tell": 1}, "mean_difference": -0.22, "mean_absolute_difference_as_percent_of_the_mean_size": 4.2, "mean_absolute_difference_in_changes_between_members_as_percent_of_their_mean_size": 30.1}, "B2GP-PLYP-D3(BJ) against ωB97M-V": {"on_each_member's_sign": {"agree": 5, "disagree": 0}, "on_each_pair's_order": {"agree": 8, "disagree": 1, "too_close_to_tell": 1}, "mean_difference": -0.14, "mean_absolute_difference_as_percent_of_the_mean_size": 2.0, "mean_absolute_difference_in_changes_between_members_as_percent_of_their_mean_size": 13.2}, "CCSD(T) against ωB97M-V": {"on_each_member's_sign": {"agree": 5, "disagree": 0}, "on_each_pair's_order": {"agree": 8, "disagree": 1, "too_close_to_tell": 1}, "mean_difference": -0.036, "mean_absolute_difference_as_percent_of_the_mean_size": 1.8, "mean_absolute_difference_in_changes_between_members_as_percent_of_their_mean_size": 14.1}}}, {"quantity": "the adiabatic ionisation energy, in eV", "methods_and_checks": ["Single points in PySCF, in a triple-zeta basis with diffuse functions (quadruple zeta for CCSD(T)), on ωB97X-D3(BJ) structures, with a shared spin–orbit shift and, unless the value is vertical, zero-point energy. A member may never have been made. Each ion has the lowest form that any start reached. Other isomers weren't searched for, and may lie lower. The check that follows covers only the members that are marked as within it. On 23 measured adiabatic ionisation energies of transition metals' compounds (small oxides, carbonyls, Cp compounds and three monofluorides), ωB97M-V is off by a mean of 0.22 eV (2.9%), which passes the limit of 5% that was set beforehand, as do its trends."], "members": [{"member": "NbCl", "ωB97M-V": 7.17, "PBE0-D3(BJ)": 7.26, "r²SCAN-D4": 7.3, "B2GP-PLYP-D3(BJ)": 7.11, "CCSD(T)": 7.14}, {"member": "NbCl2", "ωB97M-V": 8.03, "PBE0-D3(BJ)": 8.05, "r²SCAN-D4": 8.0, "B2GP-PLYP-D3(BJ)": 8.03, "CCSD(T)": 8.13}, {"member": "NbCl3", "ωB97M-V": 8.1, "PBE0-D3(BJ)": 8.01, "r²SCAN-D4": 7.86, "B2GP-PLYP-D3(BJ)": 7.9, "CCSD(T)": 7.98}, {"member": "NbCl4", "ωB97M-V": 7.92, "PBE0-D3(BJ)": 7.77, "r²SCAN-D4": 7.59, "B2GP-PLYP-D3(BJ)": 7.62, "CCSD(T)": 7.74}, {"member": "NbCl5", "ωB97M-V": 10.2, "PBE0-D3(BJ)": 10.04, "r²SCAN-D4": 10.01, "B2GP-PLYP-D3(BJ)": 10.15, "CCSD(T)": 10.22}], "agreement": {"margin": 0.05, "all methods": {"on_each_member's_sign": {"agree": 5, "disagree": 0}, "on_each_pair's_order": {"agree": 9, "disagree": 1}}, "PBE0-D3(BJ) against ωB97M-V": {"on_each_member's_sign": {"agree": 5, "disagree": 0}, "on_each_pair's_order": {"agree": 9, "disagree": 0, "too_close_to_tell": 1}, "mean_difference": -0.058, "mean_absolute_difference_as_percent_of_the_mean_size": 1.2, "mean_absolute_difference_in_changes_between_members_as_percent_of_their_mean_size": 10.7}, "r²SCAN-D4 against ωB97M-V": {"on_each_member's_sign": {"agree": 5, "disagree": 0}, "on_each_pair's_order": {"agree": 9, "disagree": 1}, "mean_difference": -0.132, "mean_absolute_difference_as_percent_of_the_mean_size": 2.2, "mean_absolute_difference_in_changes_between_members_as_percent_of_their_mean_size": 18.1}, "B2GP-PLYP-D3(BJ) against ωB97M-V": {"on_each_member's_sign": {"agree": 5, "disagree": 0}, "on_each_pair's_order": {"agree": 9, "disagree": 1}, "mean_difference": -0.122, "mean_absolute_difference_as_percent_of_the_mean_size": 1.5, "mean_absolute_difference_in_changes_between_members_as_percent_of_their_mean_size": 12.0}, "CCSD(T) against ωB97M-V": {"on_each_member's_sign": {"agree": 5, "disagree": 0}, "on_each_pair's_order": {"agree": 9, "disagree": 1}, "mean_difference": -0.042, "mean_absolute_difference_as_percent_of_the_mean_size": 1.1, "mean_absolute_difference_in_changes_between_members_as_percent_of_their_mean_size": 11.2}}}, {"quantity": "the adiabatic electron affinity, in eV", "methods_and_checks": ["Single points in PySCF, in a triple-zeta basis with diffuse functions (quadruple zeta for CCSD(T)), on ωB97X-D3(BJ) structures, with a shared spin–orbit shift and, unless the value is vertical, zero-point energy. A member may never have been made. Each ion has the lowest form that any start reached. Other isomers weren't searched for, and may lie lower. The check that follows covers only the members that are marked as within it. On 36 measured adiabatic electron affinities of transition metals' compounds (mostly oxides and carbonyls, with only two halides), ωB97M-V is off by a mean of 0.20 eV (9.8%), which passes the limit of 12% that was set beforehand, as do its trends."], "members": [{"member": "NbCl", "note": "The quartet of NbCl⁻ lies too close to its sextet to be sure of its spin.", "ωB97M-V": 1.02, "PBE0-D3(BJ)": 1.11, "r²SCAN-D4": 1.16, "B2GP-PLYP-D3(BJ)": 0.97, "CCSD(T)": 1.07}, {"member": "NbCl2", "note": "The methods disagree on the spin of NbCl2⁻: the quintet is lower in PBE0-D3(BJ) and r²SCAN-D4, by up to 0.48 eV. The relaxed NbCl2⁻ is taken as the triplet in every method. The methods disagree on the spin of NbCl2⁻: the singlet is lower in r²SCAN-D4, by up to 0.03 eV. The relaxed NbCl2⁻ is taken as the triplet in every method.", "ωB97M-V": 1.46, "PBE0-D3(BJ)": 1.08, "r²SCAN-D4": 0.93, "B2GP-PLYP-D3(BJ)": 1.31, "CCSD(T)": 1.37}, {"member": "NbCl3", "ωB97M-V": 2.17, "PBE0-D3(BJ)": 2.11, "r²SCAN-D4": 2.02, "B2GP-PLYP-D3(BJ)": 2.05, "CCSD(T)": 2.12}, {"member": "NbCl4", "ωB97M-V": 2.69, "PBE0-D3(BJ)": 2.55, "r²SCAN-D4": 2.42, "B2GP-PLYP-D3(BJ)": 2.5, "CCSD(T)": 2.58}, {"member": "NbCl5", "ωB97M-V": 3.42, "PBE0-D3(BJ)": 3.15, "r²SCAN-D4": 2.95, "B2GP-PLYP-D3(BJ)": 3.07, "CCSD(T)": 3.22}], "agreement": {"margin": 0.05, "all methods": {"on_each_member's_sign": {"agree": 5, "disagree": 0}, "on_each_pair's_order": {"agree": 9, "disagree": 1}}, "PBE0-D3(BJ) against ωB97M-V": {"on_each_member's_sign": {"agree": 5, "disagree": 0}, "on_each_pair's_order": {"agree": 9, "disagree": 0, "too_close_to_tell": 1}, "mean_difference": -0.152, "mean_absolute_difference_as_percent_of_the_mean_size": 8.7, "mean_absolute_difference_in_changes_between_members_as_percent_of_their_mean_size": 19.1}, "r²SCAN-D4 against ωB97M-V": {"on_each_member's_sign": {"agree": 5, "disagree": 0}, "on_each_pair's_order": {"agree": 9, "disagree": 1}, "mean_difference": -0.256, "mean_absolute_difference_as_percent_of_the_mean_size": 14.5, "mean_absolute_difference_in_changes_between_members_as_percent_of_their_mean_size": 27.5}, "B2GP-PLYP-D3(BJ) against ωB97M-V": {"on_each_member's_sign": {"agree": 5, "disagree": 0}, "on_each_pair's_order": {"agree": 10, "disagree": 0}, "mean_difference": -0.172, "mean_absolute_difference_as_percent_of_the_mean_size": 8.0, "mean_absolute_difference_in_changes_between_members_as_percent_of_their_mean_size": 11.1}, "CCSD(T) against ωB97M-V": {"on_each_member's_sign": {"agree": 5, "disagree": 0}, "on_each_pair's_order": {"agree": 10, "disagree": 0}, "mean_difference": -0.08, "mean_absolute_difference_as_percent_of_the_mean_size": 4.6, "mean_absolute_difference_in_changes_between_members_as_percent_of_their_mean_size": 9.3}}}, {"quantity": "the peak of the total cross section for ionisation by electrons, in Å²", "methods_and_checks": ["The binary-encounter-Bethe (BEB) model, on PySCF's Hartree–Fock orbitals with its threshold moved to DFT's ionisation energy, or on G₀W₀'s levels from ωB97X-D3(BJ). Both have core potentials beyond Ne. On 1 measured peak cross section of a transition metal's compound, BEB on Hartree–Fock's levels is off by 0.30 Å² (2.0%), but that is too few to judge."], "members": [{"member": "NbCl", "BEB on Hartree–Fock's levels": 9.17, "BEB on G₀W₀'s levels": 10.8}, {"member": "NbCl2", "BEB on Hartree–Fock's levels": 11.0, "BEB on G₀W₀'s levels": 12.4}, {"member": "NbCl3", "BEB on Hartree–Fock's levels": 13.2, "BEB on G₀W₀'s levels": 15.2}, {"member": "NbCl4", "BEB on Hartree–Fock's levels": 15.5, "BEB on G₀W₀'s levels": 18.0}, {"member": "NbCl5", "BEB on Hartree–Fock's levels": 18.3, "BEB on G₀W₀'s levels": 21.2}], "agreement": {"BEB on G₀W₀'s levels against BEB on Hartree–Fock's levels": {"on_each_member's_sign": {"agree": 5, "disagree": 0}, "on_each_pair's_order": {"agree": 10, "disagree": 0}, "mean_difference": 2.09, "mean_absolute_difference_as_percent_of_the_mean_size": 15.5, "mean_absolute_difference_in_changes_between_members_as_percent_of_their_mean_size": 17.0}}}, {"quantity": "the mean static electronic polarisability, in Å³", "methods_and_checks": ["ωB97M-V without its VV10 term, in PySCF, with all electrons in x2c-TZVPPall and diffuse functions. The polarisability is the electronic part alone, from the dipole in small static fields. The check that follows covers only the members that are marked as within it. On 16 measured polarisabilities (of hydrides, halides, three metallocenes and OsO4), ωB97M-V is off by a mean of 0.31 Å³ (3.6%), which passes the limit of 6% that was set beforehand, as do its trends."], "members": [{"member": "NbCl", "ωB97M-V": 13.4}, {"member": "NbCl2", "ωB97M-V": 11.2}, {"member": "NbCl3", "ωB97M-V": 13.2}, {"member": "NbCl4", "ωB97M-V": 14.9}, {"member": "NbCl5", "ωB97M-V": 17.8}]}]}